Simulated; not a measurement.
{"formula": "Na6IrO6(O2)", "space_group": "P-1", "property": "electric field gradients and quadrupole couplings", "method": {"name": "r²SCAN", "program": "dft", "known_error": "These runs use the DFT code's usual PAW data, as the ground state did."}, "notes": ["The gradients are for atoms at rest. Vzz is the tensor's principal value of largest size. A coupling is the size of eQVzz/h, for the isotope's tabulated quadrupole moment Q (Stone, IAEA, INDC(NDS)-0833, 2021). A site's number counts its element's sites in the structure's order.", "Spin–orbit coupling is left out, which can move the gradients at and beside Ir. In our tests it moved some heavy elements' by next to nothing, and Bi's in Bi₂Se₃ by over half.", "The gradients are those of the magnetic state, whose order, uneven filling of the orbitals or slight distortion can give a site a gradient or an asymmetry that the structure's symmetry forbids. Where it makes a site's atoms differ, the largest is given. An NQR line leaves out the hyperfine field of that order, which would split it.", "The gradient at Ir depends on how its open d shell is filled, which spin–orbit coupling, left out here, can change. In our tests on four salts of Fe with nearly degenerate d orbitals, the splittings were mostly 1.6 to 3 times too large.", "The remaining notes are on the crystal's structure and ground state.", "The magnetic orders were compared without spin–orbit coupling, which is strong on Ir, and can change which is lowest.", "r²SCAN can give a metal moments that are too large, or that the real one lacks, and can choose the wrong order."], "caution": "Some of these results are doubtful; see the notes after them.", "structure": {"cell": {"a": 5.713, "b": 5.757, "c": 5.887, "alpha": 95.21, "beta": 103.7, "gamma": 100.19}, "sites": [["Na", "2i", 0.1422, 0.557, 0.2666], ["Na", "2i", 0.281, 0.1023, 0.57], ["Na", "2i", 0.4242, 0.7327, 0.9039], ["Ir", "1a", 0, 0, 0], ["O", "2i", 0.0524, 0.8297, 0.7316], ["O", "2i", 0.1746, 0.287, 0.932], ["O", "2i", 0.3056, 0.9412, 0.1951], ["O", "2i", 0.4422, 0.4994, 0.5861]], "relaxed_in": "r²SCAN", "starting_structure": "a calculated one from the Alexandria database"}, "values": {"sites": {"Na1": {"Vzz_1e21_V_per_m2": 1.57, "asymmetry": 0.58, "isotope": "23Na", "quadrupole_coupling_size_MHz": 3.95, "highest_NQR_line_MHz": 2.08}, "Na2": {"Vzz_1e21_V_per_m2": 0.51, "asymmetry": 0.68, "isotope": "23Na", "quadrupole_coupling_size_MHz": 1.29, "highest_NQR_line_MHz": 0.695}, "Na3": {"Vzz_1e21_V_per_m2": 1.5, "asymmetry": 0.92, "isotope": "23Na", "quadrupole_coupling_size_MHz": 3.77, "highest_NQR_line_MHz": 2.13}, "Ir": {"Vzz_1e21_V_per_m2": -14.0, "asymmetry": 0.22, "Vzz_axis": "towards a neighbouring O", "isotope": "191Ir", "quadrupole_coupling_size_MHz": 276, "highest_NQR_line_MHz": 139}, "O1": {"Vzz_1e21_V_per_m2": 6.29, "asymmetry": 0.69, "isotope": "17O", "quadrupole_coupling_size_MHz": 3.89, "highest_NQR_line_MHz": 1.08}, "O2": {"Vzz_1e21_V_per_m2": 6.25, "asymmetry": 0.95, "isotope": "17O", "quadrupole_coupling_size_MHz": 3.87, "highest_NQR_line_MHz": 1.03}, "O3": {"Vzz_1e21_V_per_m2": 8.87, "asymmetry": 0.08, "isotope": "17O", "quadrupole_coupling_size_MHz": 5.49, "highest_NQR_line_MHz": 1.65}, "O4": {"Vzz_1e21_V_per_m2": -24.4, "asymmetry": 0.9, "isotope": "17O", "quadrupole_coupling_size_MHz": 15.1, "highest_NQR_line_MHz": 4.06}}}, "ground_state": {"method": "r²SCAN", "program": "dft", "energy_above_hull_meV_per_atom": 27, "magnetic_order": "ferromagnetic"}, "notes_on_the_results": {"notes": ["By Löwdin's projections in the DFT code, Ir's d orbitals hold 6.44 electrons, and dxy + dx²−y² − (dxz + dyz)/2 − dz² is −0.25, with z along the axis of Vzz. These counts move charge from anions to cations, so they compare only between sites with like neighbours, and to about 0.03 electron. A positive imbalance makes Vzz more positive, but uneven p orbitals, which aren't counted, often outweigh it.", "The gradient at Ir is less sure than the known error says.", "At Na1, Na2, Na3, O1, O2, O3 and O4, a coarser mesh of k-points may change the gradient by up to a quarter, or by 0.04 × 10²¹ V/m² where it is small.", "Where the asymmetry is near 1, Vzz's sign and axis say little.", "The remaining notes are on the crystal's structure and ground state.", "The crystal's relaxation moved far from the starting structure.", "The crystal's relaxation began in space group R-3 with 15 atoms in the primitive cell, and didn't keep that symmetry.", "The crystal's O₂ or O₃ groups have unpaired electrons, which r²SCAN spreads into a band. The superoxides of K, Rb and Cs are really insulators (Kováčik et al., 2012, arXiv:1206.1423), and this crystal may well be one too.", "We don't give the band gap with spin–orbit coupling, which is in doubt."]}, "run_times": {"this_property": ["r²SCAN single point with electric field gradients (15 atoms, 1,134 k-points, spin-polarised): 2.1 min on 16 vCPUs (Intel Xeon).", "r²SCAN single point with electric field gradients on a coarser k-mesh as a check (15 atoms, 540 k-points, spin-polarised): 45 s on 16 vCPUs (Intel Xeon).", "r²SCAN single point (15 atoms, 540 k-points, spin-polarised): 2.3 min on 16 vCPUs (Intel Xeon).", "Together these used 83 vCPU-minutes."]}}